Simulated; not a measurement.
{"material": "amorphous B₄₁Zn₃₀Si₂₉ oxide", "family": "silicate glasses and oxynitrides", "design": {"base": "B", "second": "Zn", "second_percent": 30, "third": "Si", "third_percent": 29, "fourth": null, "fourth_percent": 0, "nitrogen": 0}, "nominal_atomic_percent": {"B": 16.43, "O": 59.92, "Si": 11.62, "Zn": 12.02}, "method": "One cell of this glass, which learned potentials quenched from the melt and DFT then relaxed. One cell's values scatter about the glass's. Springs kept the hot anions from pairing. So fast a quench leaves more disorder than a real glass has, and the composition may really crystallise or unmix. VASP then calculated the cells in r²SCAN+rVV10 at one k-point, without spin. A cell counts as relaxed if no force is over 0.15 eV/Å. A learned potential proposes how the ions follow a strain or a field, and directions in which it slides are pinned. That can leave one cell's modulus a fifth too high. The moduli are Voigt's averages, an upper bound. Neighbours are counted within 1.32 times the cation's usual distance to its three nearest anions, and their means are over the cations. The mean bond length averages each kind of bond's median. The formation energy is from the elements' crystals and molecules, whose runs had their own cutoff and k-meshes, with no correction. The electrons' responses are plain r²SCAN's. The spectrum is of independent electrons on a finer mesh, with the empty bands raised by HSE06's shift. Tauc's line is fitted where α is 30,000 to 200,000 per cm, and no gap is given where it ends well below the cells' lowest transitions. The index is at 633 nm, from ε∞ in a finite field, with that spectrum's dispersion.", "check_against_measurements": {"summary": "Against measurements on dense films and bulk glasses of oxides and oxynitrides, this method's mean error, and its root-mean-square error in a change, were: density 1% low and 5% (45 cases); Young's modulus 18% low and 21% (29 cases); index 1% high and 3% (34 cases); dielectric constant κ 3% low and 37% (76 cases); Tauc gap 13% low and 23% (31 cases, and 1 with no value). Over amorphous materials of all sorts, they were 1% high and 2% for 50 bond lengths, and 1% high and 13% for 53 coordination numbers. No formation energy or thermal conductivity was compared.", "properties": {"density": {"bar": "met", "least_change_taken_as_resolved": "12%"}, "Young's modulus": {"bar": "missed, with an error in a change of 21% (23% among films), against a bar of 11% and 64% for predicting no change", "least_change_taken_as_resolved": "26%"}, "refractive index": {"bar": "missed, with an error in a change of 4.1% among films, against a bar of 3.5% and 19% for predicting no change", "least_change_taken_as_resolved": "7%"}, "dielectric constant κ": {"bar": "missed, with an error in a change of 37% (45% among films), against a bar of 15% and 90% for predicting no change", "least_change_taken_as_resolved": "57%"}, "Tauc gap": {"bar": "missed, with an error in a change of 23%, against a bar of 9% and 39% for predicting no change", "least_change_taken_as_resolved": "26%"}, "mean bond length": {"bar": "missed, with an error in a change of 2.7% among films, against a bar of 2% and 22% for predicting no change", "least_change_taken_as_resolved": "4%"}, "mean coordination number": {"bar": "missed, with an error in a change of 13% (15% among films), against a bar of 10% and 69% for predicting no change", "least_change_taken_as_resolved": "17%"}}}, "atoms_in_the_cell": {"B": 16, "O": 60, "Si": 12, "Zn": 12}, "density_g_per_cm3": 2.849, "youngs_modulus_gpa": 50.457, "mean_coordination": 3.7, "mean_bond_length_angstrom": 1.67, "formation_energy_ev_per_atom": -2.427, "static_dielectric_constant": 5.499, "refractive_index": 1.566, "tauc_gap_ev": 4.995, "bulk_modulus_gpa": 36.426, "shear_modulus_gpa": 19.879, "electronic_dielectric_constant": 2.416, "hse06_gap_between_levels_at_gamma_ev": 5.002, "failures": [], "structure_from_the_learned_potential": {"cubic_cell_side_angstrom": 10.988, "positions_angstrom": {"B": [[2.356, 5.987, 8.658], [1.775, 2.548, 2.655], [0.946, 9.833, 3.857], [9.085, 2.497, 0.711], [8.68, 6.248, 9.297], [5.972, 5.163, 6.542], [4.202, 5.09, 10.194], [0.548, 2.706, 0.522], [5.729, 3.328, 9.852], [10.079, 7.981, 5.483], [9.419, 10.151, 6.224], [2.208, 10.678, 5.784], [5.941, 10.226, 7.78], [3.662, 6.1, 6.51], [7.805, 10.301, 2.48], [6.147, 8.548, 2.969]], "O": [[10.356, 4.916, 6.156], [2.305, 9.634, 6.651], [7.22, 2.295, 5.443], [3.477, 8.502, 0.318], [5.783, 4.495, 5.342], [0.968, 3.43, 8.403], [2.336, 6.251, 1.441], [0.211, 10.343, 2.79], [8.55, 0.232, 3.0], [1.055, 6.255, 9.137], [9.049, 2.317, 7.304], [2.228, 1.715, 3.6], [3.947, 10.877, 10.187], [10.197, 10.587, 0.437], [0.637, 2.194, 1.915], [9.903, 2.122, 4.787], [9.369, 7.003, 4.879], [3.457, 4.284, 0.135], [3.088, 0.706, 5.795], [4.72, 2.229, 4.501], [7.708, 9.971, 1.123], [1.424, 8.574, 3.829], [0.612, 0.823, 8.517], [0.158, 7.734, 6.314], [6.642, 3.361, 3.122], [6.786, 3.798, 10.613], [8.405, 10.73, 9.565], [1.528, 2.13, 10.659], [2.59, 3.348, 5.678], [5.351, 7.64, 2.709], [7.694, 6.333, 10.221], [4.872, 5.817, 7.042], [2.482, 5.778, 7.32], [1.133, 10.696, 4.889], [1.835, 10.502, 0.777], [6.941, 9.488, 3.307], [9.963, 10.013, 7.489], [2.434, 3.72, 2.441], [1.837, 9.163, 9.53], [5.565, 1.97, 9.705], [7.13, 5.196, 7.211], [0.79, 4.24, 0.539], [7.381, 5.406, 1.653], [0.271, 5.611, 3.661], [5.236, 5.889, 0.078], [8.522, 0.152, 6.009], [4.875, 4.215, 9.297], [9.154, 7.351, 8.648], [3.089, 1.782, 8.575], [8.958, 3.355, 1.75], [3.425, 6.782, 5.404], [9.623, 9.249, 5.234], [8.718, 4.744, 3.94], [10.214, 2.56, 10.906], [5.126, 0.211, 7.888], [8.229, 1.47, 0.503], [0.412, 8.238, 1.092], [6.714, 9.263, 7.671], [3.35, 6.096, 9.569], [9.374, 5.075, 8.996]], "Si": [[8.627, 10.922, 0.166], [0.418, 9.857, 1.216], [4.377, 1.034, 9.145], [7.916, 4.219, 2.645], [6.073, 3.096, 4.625], [9.992, 5.508, 4.607], [6.781, 5.352, 0.147], [2.826, 9.806, 10.667], [2.278, 4.649, 1.136], [3.155, 2.09, 4.913], [8.708, 1.756, 5.776], [1.544, 2.043, 9.042]], "Zn": [[10.223, 1.152, 3.212], [0.951, 9.92, 8.022], [0.049, 4.502, 9.748], [2.023, 7.955, 5.615], [10.672, 6.466, 7.66], [1.688, 7.459, 10.704], [9.654, 0.892, 8.472], [8.653, 4.183, 7.312], [4.227, 7.081, 1.275], [8.456, 9.083, 8.568], [1.087, 3.977, 6.48], [0.928, 7.061, 2.661]]}}, "structure_relaxed_by_dft": {"cubic_cell_side_angstrom": 10.953, "positions_angstrom": {"B": [[2.343, 5.977, 8.614], [1.789, 2.507, 2.645], [0.922, 9.801, 3.845], [9.033, 2.489, 0.686], [8.65, 6.23, 9.269], [5.97, 5.175, 6.547], [4.19, 5.096, 10.156], [0.543, 2.691, 0.526], [5.725, 3.337, 9.8], [10.047, 7.941, 5.433], [9.405, 10.109, 6.174], [2.184, 10.629, 5.786], [5.928, 10.172, 7.698], [3.65, 6.071, 6.451], [7.761, 10.33, 2.493], [6.133, 8.555, 3.027]], "O": [[10.309, 4.889, 6.15], [2.304, 9.57, 6.635], [7.221, 2.296, 5.417], [3.486, 8.497, 0.383], [5.773, 4.477, 5.361], [0.958, 3.417, 8.375], [2.341, 6.231, 1.468], [0.18, 10.311, 2.781], [8.508, 0.319, 2.977], [1.04, 6.241, 9.094], [9.015, 2.298, 7.309], [2.246, 1.665, 3.584], [3.944, 10.855, 10.162], [10.133, 10.547, 0.413], [0.631, 2.175, 1.92], [9.922, 2.142, 4.805], [9.324, 6.958, 4.849], [3.444, 4.281, 0.122], [3.061, 0.698, 5.808], [4.714, 2.203, 4.521], [7.65, 9.958, 1.141], [1.429, 8.55, 3.797], [0.622, 0.8, 8.499], [0.163, 7.694, 6.26], [6.582, 3.369, 3.106], [6.784, 3.821, 10.562], [8.335, 10.673, 9.514], [1.537, 2.133, 10.63], [2.564, 3.34, 5.64], [5.365, 7.621, 2.766], [7.667, 6.365, 10.195], [4.858, 5.833, 7.021], [2.468, 5.757, 7.276], [1.103, 10.655, 4.892], [1.805, 10.478, 0.765], [6.902, 9.527, 3.34], [9.94, 9.955, 7.447], [2.456, 3.674, 2.431], [1.865, 9.109, 9.503], [5.57, 1.98, 9.638], [7.132, 5.226, 7.214], [0.782, 4.239, 0.562], [7.369, 5.408, 1.655], [0.278, 5.569, 3.659], [5.215, 5.892, 0.094], [8.519, 0.156, 5.966], [4.865, 4.227, 9.252], [9.147, 7.315, 8.599], [3.089, 1.781, 8.538], [8.91, 3.324, 1.745], [3.402, 6.707, 5.319], [9.607, 9.215, 5.173], [8.681, 4.691, 3.939], [10.178, 2.553, 10.865], [5.117, 0.192, 7.849], [8.172, 1.476, 0.442], [0.394, 8.203, 1.08], [6.713, 9.221, 7.566], [3.327, 6.106, 9.538], [9.32, 5.037, 9.006]], "Si": [[8.559, 10.882, 0.149], [0.389, 9.825, 1.205], [4.382, 1.03, 9.102], [7.877, 4.201, 2.634], [6.056, 3.087, 4.621], [9.952, 5.459, 4.595], [6.766, 5.371, 0.15], [2.831, 9.778, 10.653], [2.282, 4.63, 1.148], [3.146, 2.067, 4.911], [8.704, 1.76, 5.767], [1.547, 2.031, 9.012]], "Zn": [[10.211, 1.186, 3.206], [0.941, 9.851, 8.011], [0.047, 4.493, 9.731], [2.022, 7.906, 5.572], [10.651, 6.439, 7.611], [1.711, 7.414, 10.684], [9.632, 0.87, 8.459], [8.619, 4.154, 7.324], [4.223, 7.066, 1.335], [8.427, 9.031, 8.52], [1.053, 3.929, 6.457], [0.901, 7.033, 2.654]]}}, "run_times": ["melt and quench on the learned potential PET-MAD-S 1.6 (with VASP's single points, to correct its pressure), 6 runs (97 to 100 atoms): 10,040 to 10,697 s each on 4 vCPUs (AMD EPYC).", "r²SCAN+rVV10 relaxation in VASP, 6 runs (97 to 100 atoms): 434 to 1,810 s each on 16 vCPUs (AMD EPYC, Intel Xeon).", "r²SCAN response to a field in VASP, 4 runs (97 to 100 atoms): 1,253 to 1,657 s each on 16 vCPUs (AMD EPYC).", "r²SCAN response to a field in VASP (again, by damped steps, as the Born charges had missed their sum rule) (100 atoms): 1,908 s on 16 vCPUs (AMD EPYC).", "r²SCAN+rVV10 force constants in VASP, 4 runs (97 to 100 atoms): 916 to 1,217 s each on 16 vCPUs (AMD EPYC, Intel Xeon).", "r²SCAN+rVV10 elastic constants in VASP, 6 runs (97 to 100 atoms): 1,823 to 2,943 s each on 16 vCPUs (AMD EPYC).", "HSE06 levels in VASP, 4 runs (97 to 100 atoms): 165 to 294 s each on 16 vCPUs (AMD EPYC).", "r²SCAN optical spectrum in VASP, 4 runs (97 to 100 atoms): 730 to 1,211 s each on 16 vCPUs (AMD EPYC)."]}